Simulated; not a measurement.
{"formula": "HoV6Sn6", "space_group": "P6/mmm", "property": "surface energy and work function", "of": {"face": "(1 0 -1 1)", "termination": "2 Sn, with 3 V at 0.34 Å beneath it as cut"}, "method": {"name": "r²SCAN on a slab", "program": "our DFT code", "known_error": "In our r²SCAN tests, work functions were 0.2 eV too low on average and up to 0.7 (37 faces of 16 crystals), and five elements' mean surface energies within 21% of measurement; compounds' are untested."}, "notes": ["The surface stress is rough: in our test on one face of a metal, it went from 0.8 to 1.9 N/m with the mesh and the thickness.", "The cut breaks 17.7 Sn–Sn (3.16 to 3.53 Å), 17.7 V–Sn (2.78 to 2.83 Å), 7.1 Ho–V (3.57 Å), 7.1 V–V (2.73 Å) and 3.5 Ho–Sn (3.16 Å) bonds per nm², for the two new faces together.", "The slab is bare and stoichiometric. A learned potential (PET-OMat) chose its cut and starting positions, from which r²SCAN relaxed it. A reconstruction may have been missed, and no other thickness was tried.", "The values leave out spin–orbit coupling.", "The remaining notes are on the crystal's structure and ground state.", "Ho is calculated as trivalent, with its 4f electrons held in the core, so their moment and levels are left out. Its PAW file is pslibrary's, regenerated with an added f projector that was set by agreement with VASP.", "r²SCAN puts grey tin, the reference for Sn, about 0.1 eV per atom too far below white tin, the metal (against the real difference in Mehl et al., arXiv:2010.07168). So a metal's formation energy can be about 0.1 eV too high for each Sn atom, as our fit to measured intermetallics also finds, with a wide scatter. That changes its energy above the hull only where elemental Sn is a competing phase.", "The ground state's values with spin–orbit coupling are our DFT code's without it, plus the changes that VASP finds in r²SCAN, since our DFT code can't add it with our PAW files that hold 4f electrons in the core."], "structure": {"cell": {"a": 5.469, "c": 9.212}, "sites": [["Ho", "1a", 0, 0, 0], ["V", "6i", 0.5, 0, 0.2484], ["Sn", "2c", "1/3", "2/3", 0], ["Sn", "2d", "1/3", "2/3", 0.5], ["Sn", "2e", 0, 0, 0.3286]], "relaxed_in": "r²SCAN", "starting_structure": "a calculated one from the Open Quantum Materials Database", "slab": {"atoms": 39, "thickness_A": 12.6, "surface_cell": {"a": 5.47, "b": 10.71, "gamma": 75.2}}}, "values": {"surface_energy_J_per_m2": 1.52, "work_function_eV": 4.41, "tensile_surface_stress_averaged_over_directions_N_per_m": 1.5, "outer_atoms_move_out_from_slab_middle_A": {"Sn": {"least": 0.0, "greatest": 0.18}}}, "ground_state": {"method": "r²SCAN", "program": "our DFT code", "energy_above_hull_meV_per_atom": 2, "magnetic_order_without_4f_moments": "none"}, "run_times": {"this_property": ["The learned potential PET-OMat, first guess at the structure, which DFT may not use (13 atoms): 9 s on 4 vCPUs (Intel Xeon).", "The learned potential PET-OMat, screening and relaxations of candidate slabs, 3 runs (at most 112 atoms): from 81 s (1 face) to 4.0 min (12 faces) on 16 vCPUs (AMD EPYC), summing to 6.7 min.", "Our DFT code, r²SCAN relaxation in a fixed cell, 2 runs (cell with vacuum): 64 s (26 atoms, 49 k-points, 4 steps) and 3.6 min (39 atoms, 28 k-points, 8 steps) on 4 vCPUs.", "Our DFT code, r²SCAN relaxation in a fixed cell, 2 runs (28 k-points, cell with vacuum, 6 steps): 47 s (52 atoms) and 75 s (39 atoms) on 16 vCPUs (AMD EPYC).", "Our DFT code, r²SCAN single point, 5 runs: from 20 s (13 atoms, 800 k-points) to 4.6 min (39 atoms, 60 k-points, cell with vacuum) on 4 vCPUs, summing to 11 min.", "Our DFT code, r²SCAN single point, 3 runs: from 5 s (52 atoms, 60 k-points, cell with vacuum) to 5 s (39 atoms, 60 k-points, cell with vacuum) on one H100 GPU, summing to 15 s.", "Together these used 3.4 vCPU-hours and 15 s of an H100.", "These runs were for 4 cuts of its faces together."]}}